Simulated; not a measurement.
{"formula": "Sc2Al", "space_group": "I4/mmm", "property": "optical response and colour of a metal", "method": {"name": "r²SCAN", "program": "dft", "known_error": "In our tests on 21 metals, its reflectance near 633 nm missed the measured one by 4 percentage points in the median, but by 19 to 28 in copper, TiN and AuAl₂, and in an earlier test by 38 in VN."}, "notes": ["The spectrum is that of independent particles, without local fields or spin–orbit coupling. The free electrons' damping isn't calculated, but taken as 0.1 eV. The transitions between bands are smeared by 0.1 eV, and their lifetimes, which would smooth peaks and dips, are left out.", "A reflectance is a flat surface's at normal incidence, and the colour is that of its mirror reflection in daylight. They and ε are means over polarisations. The film is free-standing and has that mean ε, and the sunlight is AM1.5G. The sphere is far smaller than the wavelength, and a value for a range is a mean over photon energy. The dip is the lowest clear local minimum from 390 to 750 nm, and its place is only rough.", "The lowest plasmon is taken as the first energy at which ε₁ rises through zero with an ε₂ under 2, or under 5 if that zero is sharp. The strongest peak of energy loss can lie far higher. Over 8 eV ε₁ often grazes zero, so the plasmon can be many eV wide, and another zero could have counted. Its energy hasn't been tested against measurement."], "caution": "The crystal's structure or ground state is in some doubt; see the notes after the results.", "values": {"unscreened_plasma_energy_of_free_electrons_eV": 3.47, "least_unscreened_plasma_energy_over_polarisations_eV": 3.11, "polarisation_of_plasmon_and_onset": "across c", "lowest_plasmon_eV": 13.66, "interband_onset_eV": null, "reflectance_percent": {"450 nm": 44, "550 nm": 48, "633 nm": 62, "650 nm": 63}, "permittivity_at_633_nm": {"ε1": -8.0, "ε2": 15}, "dip_in_reflectance": {"wavelength_nm": 480, "reflectance_percent": 41}, "interband_ε2": {"0.5 eV": 56, "0.75 eV": 46, "1 eV": 36, "1.25 eV": 27, "1.5 eV": 20, "2 eV": 13, "3 eV": 13, "5 eV": 4.6}, "plasmonic_quality_−ε1/ε2_at_633_nm": 0.55, "colour_CIELAB": {"L*": 76, "a*": 7, "b*": 7, "C*": 10}, "sunlight_absorbed_by_an_opaque_piece_percent": 43, "daylight_through_a_10_nm_film_percent": 37, "width_of_hyperbolic_range_eV": 0.0, "absorption_of_a_small_sphere_in_water_um2_per_um3": {"400 to 700 nm": 20, "700 to 1350 nm": 5.8}, "mean_interband_ε2_from_800_to_2500_nm": 36}, "structure": {"cell": {"a": 3.144, "c": 12.9}, "sites": [["Sc", "4e", 0, 0, 0.3468], ["Al", "2a", 0, 0, 0]], "relaxed_in": "r²SCAN", "starting_structure": "a calculated one from the Alexandria database"}, "ground_state": {"method": "r²SCAN", "program": "dft", "energy_above_hull_meV_per_atom": 64, "magnetic_order": "none"}, "notes_on_the_results": {"notes": ["The free electrons' plasma energy is 3.47 eV (3.6 across c and 3.1 along c). The plasmon is given for light polarised across c, where the crystal conducts best. That polarisation's ε₁ first rises through zero at 1.35 eV, but with an ε₂ of 15 that is too damped to count as a plasmon. The lowest zero that is sharp, or has little loss, is the plasmon at 13.66 eV.", "Up to 8 eV, the mean ε₂ of the transitions between bands has local peaks of 56 at 0.5 eV, 13 at 2.9 eV and 9.9 at 6.3 eV. For light polarised across c, the ε₂ of the transitions between bands is already over 1 at 0.3 eV, the lowest energy that is looked at, so no onset is given. A clear window, in which it stays under 1 just above the plasmon, is looked for only where the plasmon lies under 5 eV.", "Between 0.5 and 5 eV, a small sphere of it in water absorbs with its most prominent peak at 4.85 eV, where its cross-section for each volume is 95 μm² per μm³ and ε is −1.9 + 4.7i. The sphere's plasmon needs ε₁ near −3.5 and a small ε₂.", "From 2.23 eV to 2.99 eV, ε₁ is negative for one polarisation and positive for another, and that is the widest of several such stretches. But to count as hyperbolic it has to be larger in size than ε₂ in both, and no such range is 0.05 eV wide. Within that stretch it comes nearest at 2.57 eV, where ε is 3.6 + 11i across c and −2.8 + 8.1i along c.", "The remaining notes are on the crystal's structure and ground state.", "Started from a learned potential's guess instead, DFT relaxes the crystal into another form, with space group I4/mmm and 21.29 Å³ per atom, which is 10 meV per atom lower.", "The crystal lies 64 meV per atom above another structure of this formula, one from the Materials Project in space group P6_3/mmc."]}, "run_times": {"this_property": ["r²SCAN single point with independent-particle optics (3 atoms, 1,125 k-points, 42 bands, k·p interpolation between the k-points): 32 s on 4 vCPUs (Intel Xeon)."]}}